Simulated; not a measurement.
{"formula": "Sc2Ni2Cu", "space_group": "P4/mbm", "property": "Bader charges", "method": {"name": "r²SCAN, with Bader's analysis of the density", "program": "our DFT code", "known_error": "In our tests on over 100 crystals, our DFT code's and VASP's mean charges of an element differed by 0.01 e in the median, and by about 0.3 e at most, in perchlorates, where our DFT code's match a calculation with all the electrons."}, "notes": ["A Bader charge is not an oxidation state: in a salt it's usually smaller, and in an alloy it also counts how the atoms share the space.", "Our own script averages the atoms' charges, and gives any maximum of the density on a bond between two like atoms of a non-metal or metalloid to those atoms.", "Electrons between the atoms, as in an electride, count as an atom's unless the density has a maximum there."], "values": {"mean_charges_e": {"Sc": 1.53, "Ni": -1.21, "Cu": -0.64}, "mean_basin_volumes_Å3": {"Sc": 10.8, "Ni": 18.3, "Cu": 18.6}}, "structure": {"cell": {"a": 6.693, "c": 3.428}, "sites": [["Sc", "4g", 0.174, 0.674, 0], ["Ni", "4h", 0.3718, 0.8718, 0.5], ["Cu", "2b", 0, 0, 0.5]], "relaxed_in": "r²SCAN", "starting_structure": "a calculated one from the Alexandria database"}, "ground_state": {"method": "r²SCAN", "program": "our DFT code", "energy_above_hull_meV_per_atom": 68, "magnetic_order": "none"}, "notes_on_the_results": {"notes": ["The remaining notes are on the crystal's structure and ground state.", "Another structure of this formula, one from Alexandria in space group Immm, lies 68 meV per atom below the crystal."]}, "run_times": {"this_property": ["Our DFT code, r²SCAN single point with Bader charges (10 atoms, 576 k-points): 53 s on 4 vCPUs (Intel Xeon)."]}}